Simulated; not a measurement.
{"formula": "LaScPt2Cu", "space_group": "I-4m2", "property": "orbital make-up of the electronic states", "method": {"name": "r²SCAN, with Löwdin's projections of the states", "program": "our DFT code", "known_error": "In our tests on 61 crystals, our DFT code and VASP agreed within 0.05 eV on a centre and 1 point on a share nine times in ten, but another choice of orbitals often changes a share by 10 to 60% of itself, and typically moves a centre by 0.1 eV, or by 0.3 for an early metal's d and 0.7 for a metal's p."}, "notes": ["Our DFT code projects the states on free atoms' orbitals, made orthogonal by Löwdin's method, and our own script averages over energy, so counts and shares are approximate.", "A shell's centre is the mean energy of the middle 80% of its filled states, over all its element's atoms, and its marks are the means around their 10% and 90% points. Its count includes its share of the bonds, so a formally empty shell has one too.", "Energies are from the Fermi level, and states are counted down to −12 eV, or −17 for La 5d and Sc 3d. A shell may have gaps between its marks, so its centre is a mean and needn't be a level. Weight in a distant band can pull a mark far out, and the centre too.", "Densities of states are of both spins, and are converged to about 5%, except beside narrow peaks and in dips. Those at the Fermi level are averaged over about 0.1 eV, so beside a steep edge they take in its tail.", "The rest of the states lies in shells that aren't named, such as most elements' outer s, or in no orbital, as between the atoms. Most metals' empty p shells aren't projected on, so their neighbours' counts and shares take in part of that weight.", "The d shells of La and Sc are wide enough to take in part of the neighbours' states, so their weight in the filled states and at the Fermi level can be too high.", "The f shell of La is empty in the free atom, so its count is mixed in from other states, and its weight in the filled states and at the Fermi level depends much on the projection.", "These states are calculated without spin–orbit coupling, which would split Pt 5d."], "values": {"filled_shells": {"La 5d": {"electrons_per_atom": 2.1, "centre_eV": -2.88, "lower_mark_eV": -5.2, "upper_mark_eV": -0.3}, "La 4f": {"electrons_per_atom": 0.2, "centre_eV": -2.54, "lower_mark_eV": -4.4, "upper_mark_eV": -0.3}, "Sc 3d": {"electrons_per_atom": 1.7, "centre_eV": -2.77, "lower_mark_eV": -4.8, "upper_mark_eV": -0.3}, "Pt 5d": {"electrons_per_atom": 9.0, "centre_eV": -3.59, "lower_mark_eV": -4.7, "upper_mark_eV": -2.0}, "Cu 3d": {"electrons_per_atom": 9.7, "centre_eV": -2.79, "lower_mark_eV": -4.0, "upper_mark_eV": -1.8}}, "states_at_the_fermi_level_per_eV_per_atom": 0.47, "mean_states_per_eV_per_atom_in_ranges_from_the_fermi_level": {"−1.5 to 0 eV": 0.4, "−0.3 to 0 eV": 0.54, "0 to 0.3 eV": 0.57, "0 to 1.5 eV": 0.76}, "shares_at_the_fermi_level_percent": {"La 5d": 28, "Sc 3d": 25, "Pt 5d": 10, "Cu 3d": 3, "La 4f": 3, "the rest": 30}, "states_at_the_fermi_level_per_eV_per_atom_of_its_element": {"La 5d": 0.66, "La 4f": 0.069, "Sc 3d": 0.6, "Pt 5d": 0.12, "Cu 3d": 0.075}}, "structure": {"cell": {"a": 3.994, "c": 12.709}, "sites": [["La", "2a", 0, 0, 0], ["Sc", "2c", 0, 0.5, 0.25], ["Pt", "4e", 0, 0, 0.391], ["Cu", "2d", 0, 0.5, 0.75]], "relaxed_in": "r²SCAN", "starting_structure": "a calculated one from the Alexandria database"}, "ground_state": {"method": "r²SCAN", "program": "our DFT code", "energy_above_hull_meV_per_atom": 64, "magnetic_order": "none"}, "notes_on_the_results": {"notes": ["Within 1.5 eV of the Fermi level the density of states, per eV and atom and averaged over about 0.1 eV, is highest (1.21) at +0.90 eV. Within 1.5 eV of the Fermi level it is lowest (0.28) at −1.40 eV."]}, "run_times": {"this_property": ["Our DFT code, r²SCAN single point with density of states (5 atoms, 9×9×9 k-mesh, 17×17×17 k-mesh for the density of states): 70 s on 4 vCPUs (AMD EPYC)."]}}